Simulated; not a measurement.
{"formula": "Pb2MgNpO8", "space_group": "Cmmm", "property": "relaxed structure and formation energy", "method": {"name": "r²SCAN", "program": "dft", "known_error": "On compounds of Pa to Cm in our tests, with or without rVV10, it missed over 50 measured formation enthalpies by 0.07 to 0.08 eV per atom and 147 volumes by 2.2% on average."}, "notes": ["A learned potential took the relaxation's first steps, and DFT finished it. No distortion of lower symmetry was looked for, except any that an order of spins or orbitals brings, so the crystal may be unstable against one.", "The values with spin–orbit coupling rest on a further run, with no atom moved and the spins started along c. All the others leave it out. With Pa to Cm we haven't tested the coupling's effect on the formation energy against measurement, and it can differ much between functionals and between programs.", "The hull is built from a list of measured and predicted phases of these elements, in the same method. Most of those were relaxed by a learned potential and then loosely by DFT, which in a few left the potential's cell as it was.", "In our tests the cohesive energies of Th to Cm missed by up to 1 eV per atom.", "Without spin–orbit coupling, which lowers free atoms of Tl, Pb, Bi and Po, the cohesive energy is too high.", "A label such as O1 counts that element's sites, in the structure's order.", "The formation energy is relative to fcc Pb, hcp Mg, α-Np and O₂ molecules.", "Our list of phases has no other structure of this formula, so none was compared.", "A partly filled 5f shell has several states in r²SCAN, and a calculation can end in one that is up to 0.1 eV per atom above the lowest, with another gap and another ranking of the magnetic orders.", "The moments on neptunium are the spins alone, without the orbital moment, which opposes the spin and is usually as large or larger. The real moments on neptunium, and their order, may be quite different, or they may vanish.", "Neptunium has no stable isotope, so this crystal is radioactive.", "Its gap is called direct or indirect in the zone of the magnetic cell, which is twice as large as the crystal's primitive cell and folds its bands. r²SCAN puts the filled 5f levels of neptunium too high and the empty ones too low, so the real gap may be much wider than r²SCAN's, as it was by 1.5 to 2 eV in our tests of three dioxides.", "With spin–orbit coupling a gap in r²SCAN is usually too narrow, so it needn't be nearer the real one than the gap without.", "r²SCAN can choose the wrong magnetic order, or give one to a crystal that really has none."], "values": {"formation_energy_eV_per_atom": -1.968, "energy_above_hull_meV_per_atom": 35, "cohesive_energy_eV_per_atom": 4.84, "band_gap_eV": 1.43, "gap_is_direct": true, "least_direct_gap_eV": 1.43, "density_g_per_cm3": 8.21, "volume_Å3_per_atom": 13.55, "magnetic_order": "antiferromagnetic", "kind_of_order_is_decided_in_this_method": true, "net_moment_μB_per_formula_unit": 0.0, "formation_energy_with_spin_orbit_eV_per_atom": -1.95, "band_gap_with_spin_orbit_eV": 1.31, "dimensions_of_bonding": 3, "is_polar": false, "nearest_neighbours_Å": {"Np–O": 2.01, "Mg–O": 2.11, "Pb–O": 2.13}, "neighbours": {"Pb": "6 O (2 at 2.13, 2 at 2.16 and 2 at 2.24 Å) [PbO₆ octahedron, angles 78 to 98°]", "Mg": "6 O (2 at 2.11 and 4 at 2.15 Å) [MgO₆ octahedron, angles 75 to 105°]", "Np": "6 O (4 at 2.01 and 2 at 2.17 Å) [NpO₆ octahedron, angles 81 to 99°]", "O1": "1 Mg at 2.11 Å and 2 Pb at 2.13 Å", "O2": "2 Pb at 2.16 Å and 1 Np at 2.17 Å", "O3": "1 Np at 2.01 Å, 1 Mg at 2.15 Å and 1 Pb at 2.24 Å"}, "shortest_distances_of_other_pairs_Å": {"Pb–Pb": 3.14, "Mg–Np": 3.25, "Pb–Mg": 3.87, "Pb–Np": 3.91}, "lowest_mixture_of_other_formulas": [{"formula": "PbNpO4", "space_group": "Pbcm", "share_of_atoms": 0.5, "formation_energy_eV_per_atom": -2.509, "structure_is_by_analogy": true}, {"formula": "PbMgO3", "space_group": "R3c", "share_of_atoms": 0.417, "formation_energy_eV_per_atom": -1.792, "structure_is_from": "Alexandria"}, {"formula": "O2", "space_group": "C2/m", "share_of_atoms": 0.083, "formation_energy_eV_per_atom": -0.028, "structure_is_from": "the Materials Project"}], "energy_above_that_mixture_meV_per_atom": 35}, "structure": {"cell": {"a": 7.081, "b": 7.076, "c": 6.492}, "sites": [["Pb", "4k", 0, 0, 0.2419], ["Mg", "2b", 0.5, 0, 0], ["Np", "2c", 0.5, 0, 0.5], ["O", "4g", 0.2023, 0, 0], ["O", "4h", 0.1933, 0, 0.5], ["O", "8n", 0, 0.3161, 0.2632]], "relaxed_in": "r²SCAN", "before_relaxation": {"source": "a calculated one from the Alexandria database", "space_group": "Cmmm", "cell": {"a": 7.176, "b": 7.185, "c": 6.563}, "sites": [["Pb", "4k", 0, 0, 0.2424], ["Mg", "2b", 0.5, 0, 0], ["Np", "2c", 0.5, 0, 0.5], ["O", "4g", 0.203, 0, 0], ["O", "4h", 0.1953, 0, 0.5], ["O", "8n", 0, 0.3176, 0.2646]]}}, "notes_on_the_results": {"notes": ["The lowest orders that were compared lie within 1 meV per magnetic atom of each other, so in this method the crystal would order only below about 10 K, if at all, unless other pairs of spins couple more strongly.", "Through its 6 O, Pb shares edges with 2 Pb, and corners with 4 Mg and 4 Np. Through its 6 O, Mg shares edges with 2 Np, and corners with 8 Pb. Through its 6 O, Np shares edges with 2 Mg, and corners with 8 Pb."]}, "run_times": {"relaxation_and_ground_state": ["The learned potential PET-OMat, first guess at the structure, which DFT may not use (12 atoms): 7 s on 4 vCPUs (AMD EPYC).", "r²SCAN single point, 9 runs: from 6 s (12 atoms, 32 k-points, light settings) to 78 s (12 atoms, 256 k-points, spin-polarised) on 4 vCPUs (Intel Xeon), summing to 4.0 min.", "r²SCAN single point, 7 runs (spin-polarised): from 8 s (24 atoms, 16 k-points, light settings) to 84 s (24 atoms, 128 k-points) on 16 vCPUs (Intel Xeon), summing to 3.0 min.", "r²SCAN relaxation (12 atoms, 72 k-points, spin-polarised, 9 steps): 31 s on 16 vCPUs (Intel Xeon).", "r²SCAN single point with band energies, 3 runs (24 atoms, spin-polarised): from 33 s (16 k-points, bands at 13 k-points) to 82 s (128 k-points, bands at 27 k-points) on 16 vCPUs (Intel Xeon), summing to 3.2 min.", "r²SCAN+SOC single point with band energies, 2 runs (24 atoms, 16 k-points): 3.6 min (bands at 13 k-points) and 19 min (with a search for the band edges over many further k-points) on 16 vCPUs (Intel Xeon).", "Together these used 8.0 vCPU-hours."]}}